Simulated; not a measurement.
{"formula": "Tl2Mn2SbSe6", "space_group": "C2/m", "property": "relaxed structure and formation energy", "method": {"name": "r²SCAN+rVV10", "program": "our DFT code"}, "notes": ["A learned potential took the relaxation's first steps, and DFT finished it. No distortion of lower symmetry was looked for, except any that an order of spins or orbitals brings, so the crystal may be unstable against one.", "The values with spin–orbit coupling rest on a further run, with no atom moved and the spins started along c. All the others leave it out. In our tests on six compounds, our DFT code and VASP differed by 0.01 eV per atom on average in the coupling's effect on the formation energy.", "The hull is built from a list of measured and predicted phases of these elements, in the same method. Most of those were relaxed by a learned potential and then loosely by DFT, which in a few left the potential's cell as it was.", "In our tests the cohesive energies of 22 transition metals missed by 0.4 eV per atom on average, and a compound carries its elements' errors in proportion.", "Without spin–orbit coupling, which lowers free atoms of Tl, Pb, Bi and Po, the cohesive energy is too high.", "The states at the Fermi level are averaged over about 0.1 eV.", "A label such as Se1 counts that element's sites, in the structure's order.", "Our list of phases has no other structure of this formula, so none was compared.", "Without a U, r²SCAN+rVV10 can turn an insulating sulfide or selenide with moments into a metal, as r²SCAN did GaV₄S₈ in our tests, though most such metals had no gap in HSE06 either.", "r²SCAN+rVV10 can give a metal moments that are too large, or that the real one lacks, and can choose the wrong order."], "structure": {"cell": {"a": 6.612, "b": 11.472, "c": 7.71, "beta": 105.21}, "sites": [["Tl", "4g", 0, 0.1557, 0], ["Mn", "4h", 0, 0.3309, 0.5], ["Sb", "2c", 0, 0, 0.5], ["Se", "4i", 0.3026, 0, 0.3045], ["Se", "8j", 0.2401, 0.1771, 0.6979]], "relaxed_in": "r²SCAN+rVV10", "before_relaxation": {"source": "a calculated one from the Alexandria database", "space_group": "C2/m", "cell": {"a": 6.638, "b": 11.524, "c": 7.924, "beta": 104.43}, "sites": [["Tl", "4g", 0, 0.1551, 0], ["Mn", "4h", 0, 0.3316, 0.5], ["Sb", "2c", 0, 0, 0.5], ["Se", "4i", 0.3121, 0, 0.3114], ["Se", "8j", 0.2374, 0.1816, 0.6907]]}}, "values": {"formation_energy_eV_per_atom": -0.543, "energy_above_hull_meV_per_atom": 30, "cohesive_energy_eV_per_atom": 3.33, "band_gap_eV": 0.0, "states_at_fermi_level_per_eV_per_atom": 0.37, "unenhanced_sommerfeld_coefficient_mJ_per_K2_per_mol_of_atoms": 0.88, "density_g_per_cm3": 6.56, "volume_Å3_per_atom": 25.65, "magnetic_order": "ferromagnetic", "kind_of_order_is_decided_in_this_method": true, "net_moment_μB_per_formula_unit": 7.01, "formation_energy_with_spin_orbit_eV_per_atom": -0.52, "band_gap_with_spin_orbit_eV": 0.0, "states_at_fermi_level_with_spin_orbit_per_eV_per_atom": 0.37, "dimensions_of_bonding": 3, "is_polar": false, "nearest_neighbours_Å": {"Mn–Se": 2.58, "Sb–Se": 2.78, "Tl–Se": 3.15}, "neighbours": {"Tl": "6 Se (2 at 3.15, 2 at 3.16 and 2 at 3.20 Å) and 1 Tl at 3.57 Å", "Mn": "6 Se (2 at 2.58 and 4 at 2.59 Å) [MnSe₆ octahedron, angles 83 to 94°]", "Sb": "6 Se (4 at 2.78 and 2 at 2.80 Å) [SbSe₆ octahedron, angles 85 to 95°]", "Se1": "2 Mn at 2.59 Å, 1 Sb at 2.80 Å and 2 Tl at 3.20 Å", "Se2": "2 Mn at 2.58 and 2.59 Å, 1 Sb at 2.78 Å and 2 Tl at 3.15 and 3.16 Å"}, "shortest_distances_of_other_pairs_Å": {"Mn–Mn": 3.79, "Mn–Sb": 3.8}, "lowest_mixture_of_other_formulas": [{"formula": "TlMnSe2", "space_group": "R-3m", "share_of_atoms": 0.364, "formation_energy_eV_per_atom": -0.674, "structure_is_from": "OQMD"}, {"formula": "TlSbSe2", "space_group": "P2_1/m", "share_of_atoms": 0.364, "formation_energy_eV_per_atom": -0.389, "structure_is_from": "the Materials Project"}, {"formula": "MnSe2", "space_group": "P-3m1", "share_of_atoms": 0.273, "formation_energy_eV_per_atom": -0.685, "structure_is_by_analogy": true}], "energy_above_that_mixture_meV_per_atom": 30}, "notes_on_the_results": {"notes": ["Through its 6 Se, Tl shares edges with 3 Tl, 4 Mn and 2 Sb, and corners with 4 Mn and 2 Sb. Through its 6 Se, Mn shares edges with 4 Tl, 3 Mn and 3 Sb, and corners with 4 Tl. Through its 6 Se, Sb shares edges with 4 Tl and 6 Mn, and corners with 4 Tl.", "The formation energy is relative to hcp Tl, antiferromagnetic δ-Mn (lower in r²SCAN+rVV10 than its usual form), rhombohedral Sb and trigonal Se.", "The MnSe₂ in the mixture lies 50 meV per atom below a measured form, which is in space group Pa-3 (COD 1010097)."], "on_the_method": {"known_error": "On compounds with a large volume per atom in our tests, it missed measured formation enthalpies by 0.06 eV per atom and volumes by 1.7% on average. Its competing phases and elements may have used any of our builds. Put on one zero, their energies agreed within 0.13 meV per atom in nine of ten, but about one magnetic run in fifty ended in another state."}}, "run_times": {"relaxation_and_ground_state": ["The learned potential PET-OMat, first guess at the structure, which DFT may not use (11 atoms): 9 s on 4 vCPUs (AMD EPYC).", "Our DFT code, r²SCAN+rVV10 single point (11 atoms, 30 k-points, spin-polarised): 17 s on 4 vCPUs (Intel Xeon).", "Our DFT code, r²SCAN+rVV10 single point, 16 runs (spin-polarised, light settings): from 10 s (11 atoms, 108 k-points) to 48 s (22 atoms, 72 k-points) on 16 vCPUs (Intel Xeon), summing to 6.2 min.", "Our DFT code, r²SCAN+rVV10 relaxation, 4 runs (spin-polarised): from 33 s (11 atoms, 384 k-points, 4 steps) to 68 s (22 atoms, 80 k-points, 8 steps) on 16 vCPUs, summing to 3.2 min.", "Our DFT code, r²SCAN+rVV10 single point with band energies, 3 runs (11 atoms, 384 k-points, spin-polarised): from 41 s (bands at 17 k-points) to 57 s (bands at 227 k-points) on 16 vCPUs (Intel Xeon), summing to 2.4 min.", "Our DFT code, r²SCAN+rVV10 single point with density of states (11 atoms, 80 k-points, 640-point k-mesh for the density of states, spin-polarised): 25 s on 16 vCPUs (Intel Xeon).", "Our DFT code, r²SCAN+rVV10+SOC single point with density of states (11 atoms, 80 k-points, 640-point k-mesh for the density of states): 94 s on 16 vCPUs (Intel Xeon).", "Together these used 3.7 vCPU-hours."]}}